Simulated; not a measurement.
{"formula": "AlCrSe3", "space_group": "Cmc2_1", "property": "relaxed structure and formation energy", "method": {"name": "r²SCAN+rVV10", "program": "dft", "known_error": "On layered crystals in our tests, it missed measured formation enthalpies by 0.08 eV per atom and volumes by 1.9% on average. Its competing phases and elements may have used any of our builds. Put on one zero, their energies agreed within 0.13 meV per atom in nine of ten, but about one magnetic run in fifty ended in another state."}, "notes": ["A learned potential took the relaxation's first steps, and DFT finished it. No distortion of lower symmetry was looked for, except any that an order of spins or orbitals brings, so the crystal may be unstable against one.", "The hull is built from a list of measured and predicted phases of these elements, in the same method. Most of those were relaxed by a learned potential and then loosely by DFT, which in a few left the potential's cell as it was.", "In our tests the cohesive energies of 22 transition metals missed by 0.4 eV per atom on average, and a compound carries its elements' errors in proportion.", "A label such as Se1 counts that element's sites, in the structure's order.", "The formation energy is relative to fcc Al, antiferromagnetic bcc Cr and trigonal Se.", "Without a U, the gap in r²SCAN+rVV10 of a compound with moments on an open d shell can be several times too narrow.", "r²SCAN+rVV10 can choose the wrong magnetic order, or give one to a crystal that really has none."], "caution": "Some of these results are doubtful; see the notes after them.", "values": {"formation_energy_eV_per_atom": -0.918, "energy_above_hull_meV_per_atom": 18, "cohesive_energy_eV_per_atom": 4.04, "band_gap_eV": 0.84, "gap_is_direct": false, "least_direct_gap_eV": 1.22, "density_g_per_cm3": 4.68, "volume_Å3_per_atom": 22.42, "magnetic_order": "ferromagnetic", "kind_of_order_is_decided_in_this_method": false, "net_moment_μB_per_formula_unit": 3.0, "dimensions_of_bonding": 2, "is_polar": true, "nearest_neighbours_Å": {"Al–Se": 2.35, "Cr–Se": 2.53}, "neighbours": {"Al": "4 Se (1 at 2.35, 2 at 2.39 and 1 at 2.41 Å) [AlSe₄ tetrahedron, angles 99 to 127°]", "Cr": "6 Se (2 at 2.53, 1 at 2.58 and 3 at 2.59 Å) [CrSe₆ octahedron, angles 85 to 97°]", "Se1": "1 Al at 2.35 Å and 2 Cr at 2.53 Å", "Se2": "1 Al at 2.41 Å and 3 Cr (1 at 2.58 and 2 at 2.59 Å)", "Se3": "2 Al at 2.39 Å and 1 Cr at 2.59 Å"}, "shortest_distances_of_other_pairs_Å": {"Al–Cr": 3.39, "Al–Al": 3.77, "Cr–Cr": 3.77}, "lowest_mixture_of_other_formulas": [{"formula": "Cr2Se3", "space_group": "R-3", "share_of_atoms": 0.5, "formation_energy_eV_per_atom": -0.834, "structure_is_from": "the Materials Project"}, {"formula": "Al2Se3", "space_group": "Pnma", "share_of_atoms": 0.5, "formation_energy_eV_per_atom": -0.996, "structure_is_by_analogy": true}], "energy_above_that_mixture_meV_per_atom": -2}, "structure": {"cell": {"a": 3.771, "b": 19.368, "c": 6.14}, "sites": [["Al", "4a", 0, 0.1205, 0], ["Cr", "4a", 0, 0.329, 0.0694], ["Se", "4a", 0, 0.1082, 0.38], ["Se", "4a", 0, 0.2272, 0.7981], ["Se", "4a", 0, 0.4337, 0.3329]], "relaxed_in": "r²SCAN+rVV10", "before_relaxation": {"source": "a calculated one, made by putting other elements into a structure from the Materials Project or the Crystallography Open Database and relaxing it with the learned potential PET-OMat", "space_group": "Cmc2_1", "cell": {"a": 3.815, "b": 20.575, "c": 6.147}, "sites": [["Al", "4a", 0, 0.1281, 0], ["Cr", "4a", 0, 0.3252, 0.0693], ["Se", "4a", 0, 0.1155, 0.3837], ["Se", "4a", 0, 0.229, 0.7953], ["Se", "4a", 0, 0.4241, 0.3335]]}}, "notes_on_the_results": {"notes": ["Through its 4 Se, Al shares edges with 2 Cr, and corners with 2 Al (Al–Se–Al 104°) and 3 Cr. Through its 6 Se, Cr shares edges with 2 Al and 2 Cr, and corners with 3 Al and 4 Cr (Cr–Se–Cr 132°).", "The strongest bonds, judged by their lengths, form layers, and the shortest contact between those is Se–Se at 3.88 Å.", "The crystal lies 18 meV per atom above another structure of this formula, one built by analogy with a form of GaCrSe₃, in space group Pnma. That structure has a formation energy of −0.936 eV per atom and 23.4 Å³ per atom, and is listed with 20 atoms in its primitive cell. On its own mesh of k-points, that structure's gap is 1.5 eV in r²SCAN+rVV10 (a full calculation may find another magnetic order, and a gap that differs by about 1 eV).", "The Al₂Se₃ in the mixture lies 5 meV per atom below a measured form, which is in space group Cc (COD 2310488).", "The magnetic order is undecided, since the lowest states are too close to rank with confidence.", "The gap depends on the order: in r²SCAN+rVV10 and on the same k-points, another state, with opposed spins and no net moment, has a gap that is 0.36 eV wider.", "The band gap is indirect, from Γ to a point near k = (0.37, 1, 0). Both edges of the gap belong to the majority spin. The least direct gap within one spin lies at Γ. Here k is in the reciprocal axes of the conventional cell."]}, "run_times": {"relaxation_and_ground_state": ["The learned potential PET-OMat, first guess at the structure, which DFT may not use (10 atoms): 8 s on 4 vCPUs (AMD EPYC).", "r²SCAN+rVV10 single point, 14 runs: from 11 s (10 atoms, 60 k-points, light settings) to 52 s (20 atoms, 40 k-points, spin-polarised, light settings) on 4 vCPUs, summing to 5.2 min.", "r²SCAN+rVV10 single point (40 atoms, 36 k-points, spin-polarised, light settings): 36 s on 16 vCPUs (AMD EPYC).", "r²SCAN+rVV10 relaxation, 3 runs (spin-polarised): from 19 s (10 atoms, 200 k-points, 2 steps) to 34 s (10 atoms, 135 k-points, 7 steps) on 16 vCPUs, summing to 75 s.", "r²SCAN+rVV10 relaxation (10 atoms, 160 k-points, spin-polarised, 2 steps): 61 s on 4 vCPUs (Intel Xeon 6975P-C).", "r²SCAN+rVV10 single point with band energies, 3 runs (10 atoms, 160 k-points, spin-polarised): from 30 s (bands at 11 k-points) to 92 s (bands at 98 k-points) on 4 vCPUs, summing to 2.5 min.", "Together these used 65 vCPU-minutes."]}}